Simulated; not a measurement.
{"formula": "VPt2", "space_group": "Immm", "property": "relaxed structure and ground state", "method": {"name": "vdW-DF3-opt2", "program": "VASP 6.6.1", "in_general": "The crystal is relaxed with density functional theory in VASP, a plane-wave PAW code, using vdW-DF3-opt2, a nonlocal van der Waals functional, with spin. DFT starts from a learned potential's guess (PET-MAD or PET-OMat) where that lies near the starting structure, and from the starting structure too where the guess goes far. A few collinear magnetic orders are tried wherever a moment survives, and the relaxation keeps the starting symmetry unless such an order lowers it. All this is at 0 K, for perfectly ordered crystals, without zero-point energy, spin–orbit coupling or a Hubbard U. VASP gives the energies, forces and stresses, and our own optimiser moves the atoms and the cell, with the stress corrected for the finite cutoff."}, "structure": {"cell": {"a": 2.728, "b": 3.795, "c": 8.368}, "sites": [["V", "2a", 0, 0, 0], ["Pt", "4i", 0, 0, 0.3396]], "relaxed_in": "vdW-DF3-opt2", "starting_structure": "a measured one from the Crystallography Open Database", "before_relaxation": {"space_group": "Immm", "cell": {"a": 2.73, "b": 3.8, "c": 8.323}, "sites": [["V", "2a", 0, 0, 0], ["Pt", "4i", 0, 0, 0.341]]}}, "values": {"volume_Å3_per_atom": 14.44, "density_g_per_cm3": 16.91, "formation_energy_eV_per_atom": -0.563, "band_gap_eV": 0.0, "magnetic_order": "none"}, "measured": ["Measured at an unlisted temperature: a = 2.730 Å, b = 3.800 Å and c = 8.323 Å (Giessen and Grant, Journal of the Less-Common Metals 8, 114, 1965; COD 1538092). The relaxed volume is 0.3% larger. In the measured cell, the relaxed fractional coordinates put every atom within 0.02 Å of its measured place."], "notes_on_the_results": {"notes": ["Relaxed VPt₂: space group Immm, 3 atoms in the primitive cell, 14.44 Å³ per atom, 16.91 g/cm³", "Neighbours: V has 10 Pt (8 at 2.69 and 2 at 2.84 Å) and 2 V at 2.73 Å [cuboctahedron]. Pt has 7 Pt (1 at 2.68, 2 at 2.73 and 4 at 2.78 Å) and 5 V (4 at 2.69 and 1 at 2.84 Å) [cuboctahedron].", "Formation energy: −0.563 eV per atom, from bcc V (space group Im-3m) and fcc Pt (space group Fm-3m).", "Magnetism: no moments. No lower state came from starting with parallel or opposed spins.", "Band gap (vdW-DF3-opt2): none, so it is a metal. The density of states at the Fermi level, averaged over about 0.1 eV, is 0.70 per eV per atom."]}, "run_times": {"this_calculation": ["VASP, vdW-DF3-opt2 single point, 15 runs (light settings): from 22 s (3 atoms, 540 k-points) to 3.1 min (6 atoms, 270 k-points, spin-polarised) on 16 vCPUs, summing to 20 min.", "The learned potential PET-OMat, finite-difference Hessian to precondition DFT's relaxation, 2 runs (3 atoms): 13 s each on 4 vCPUs (AMD EPYC).", "VASP, vdW-DF3-opt2 relaxation, 2 runs (3 atoms): 78 s (480 k-points, 3 steps) and 4.8 min (2,560 k-points, 4 steps) on 16 vCPUs.", "VASP, vdW-DF3-opt2 single point with band energies (3 atoms, 1,125 k-points, bands at 408 k-points): 84 s on 16 vCPUs (AMD EPYC).", "Together these used 7.4 vCPU-hours."]}}